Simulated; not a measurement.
{"material": "amorphous SiO₂/largely crystalline HfO₂ with an oxide layer of 50% Ca and 50% Po", "family": "dipole layers between amorphous silica and largely crystalline hafnia", "design": {"dopant": "Ca", "codopant": "Po", "share": 50}, "added_cations_1e14_per_cm2": {"Ca": 3.63, "Po": 3.63}, "method": "Learned potentials made this structure. NEP89 quenched the two films, and PET-MAD relaxed them, and then, with every mass set to 25 u, melted the middle of the stack at 5000 K, held it at 3200 K for 4.5 ps, cooled it to 1400 K in 9 ps and then to 100 K, and relaxed it. r²SCAN at 500 eV (PAW, Γ point, dipole correction) then relaxed it for up to 12 steps, towards 0.12 eV/Å. Atoms tagged 0 stayed where the potentials put them, and those tagged 2 moved as one body. The undoped stacks' and crystalline oxides' values were calculated beforehand in the DFT code, with the same PAW files. A threshold shift is the vacuum step of a blank, which is the same stack with a layer of HfO₂, less this stack's.", "check_against_measurements": "This method missed its check: for six elements, differences between mean shifts were 0.32 V off, where 0.25 was allowed and predicting no change gives 0.44. That supports a large change's direction, and not its size. The other quantities are unchecked. No measured shift was compared for Ca. No measured shift was compared for Po.", "limits": "There is no silicon channel, gate metal or fixed charge, and the layer was put at the interface by hand. The potentials have no explicit long-range electrostatics. PET-MAD's energies favour large dipoles more than r²SCAN's do, so it probably exaggerates differences between layers. The slab's free faces can set its gap. The melt's height is fixed by an assumed volume for each oxide, which the added thickness mostly repeats.", "note": "This is one small glass. Its step scatters from glass to glass by 0.6 to 1.2 V, depending on the layer, so only the mean of many is a prediction. A state's shares are as the DFT code divides it among the atoms, and another division would give other shares.", "zero_of_the_shifts": "The blank only adds HfO₂ to HfO₂, which should shift nothing, yet its vacuum step lies 0.26 ± 0.05 V from that of the stack with no layer, for an unknown cause. So the zero of these shifts is unsure by about that much, and those from the blank were mostly more negative than the measured ones.", "threshold_shift_of_all_cells_V": {"mean": -0.968, "standard_error": 0.074, "cells": 127, "mean_from_the_stack_with_no_layer": -0.707}, "r2SCAN": {"vacuum_step_hafnia_less_silica_eV": -1.303, "slab_gap_eV": 3.428, "highest_filled_state_shares": {"O": 0.84, "Si": 0.0, "Hf": 0.04, "Ca": 0.0, "Po": 0.11}, "lowest_empty_state_shares": {"O": 0.48, "Si": 0.02, "Hf": 0.05, "Ca": 0.01, "Po": 0.45}, "threshold_shift_V": 0.132, "largest_force_left_eV_per_angstrom": 1.094, "dopants": {"Ca": {"effective_coordination_number": 5.16, "oxygen_bond_angstrom": 2.362, "share_of_its_oxygens_on_Si": 0.28, "share_of_its_oxygens_on_Hf": 0.67}, "Po": {"effective_coordination_number": 3.97, "oxygen_bond_angstrom": 2.103, "share_of_its_oxygens_on_Si": 0.27, "share_of_its_oxygens_on_Hf": 0.53}}, "Si_O_Si_bridges": 43, "oxygens_on_one_Si": 10, "O_O_bonds": 0}, "structure_from_the_learned_potentials": {"cell_angstrom": [10.5, 10.5, 29.0], "elements": "O O O O O Si Si O O O O O O O Si O O Si O O O Si Si Si Si O O Si O O O Si O Si O O O O O O O Si O O O Si O Si O O Si Si O O Si O Si O O Si Si O O O Si O Si O O Si O Si Hf Hf Hf Hf Hf O O O O Hf O O Hf O Hf Hf Hf O O O O Hf O Hf O O O O O O O O O O O O O O O Hf Hf O Hf O Hf O O O Hf O Hf O O O O Hf O Hf O Hf Hf Hf O O O O O O O O O Hf O Ca Ca O O O Po O O O O Po Ca Ca Po O Po O O O", "tags": "11101111001111100001111010001011000001101101100001000001001011000110000121212121212221212211122211122221221121121221221211112211111121221221221111111111111111111111", "positions_angstrom": [[3.792, 1.257, 12.012], [2.405, 7.918, 10.627], [2.071, 4.66, 10.097], [6.349, 4.383, 5.752], [7.014, 8.925, 9.335], [3.285, 7.804, 11.995], [1.55, 3.752, 11.358], [4.812, 7.59, 11.46], [3.03, 7.819, 6.105], [0.044, 4.913, 8.483], [10.254, 0.212, 10.067], [7.842, 3.877, 11.964], [8.264, 9.905, 11.543], [5.697, 5.221, 11.492], [2.912, 1.329, 10.729], [4.617, 9.996, 6.273], [5.6, 1.878, 5.759], [1.66, 4.864, 8.539], [2.139, 3.711, 7.507], [2.677, 6.667, 13.003], [7.433, 7.385, 11.434], [6.255, 3.703, 11.63], [2.474, 8.999, 9.417], [7.954, 4.515, 6.017], [6.032, 6.693, 10.913], [3.749, 8.804, 8.454], [10.024, 2.492, 7.438], [2.183, 3.877, 5.886], [6.063, 2.836, 10.27], [4.959, 3.397, 7.832], [5.646, 4.677, 15.512], [9.185, 3.21, 11.361], [3.728, 3.622, 5.456], [8.817, 10.15, 6.153], [9.662, 0.844, 5.421], [1.021, 2.878, 5.291], [1.15, 9.013, 8.452], [3.701, 2.792, 15.101], [6.233, 6.511, 9.304], [2.187, 6.271, 7.944], [10.48, 4.117, 11.75], [5.874, 6.103, 16.216], [5.723, 0.973, 8.232], [9.466, 8.331, 9.809], [2.505, 10.403, 10.14], [6.803, 7.678, 8.304], [1.872, 5.429, 5.478], [10.202, 9.527, 8.935], [5.679, 7.827, 7.135], [1.524, 2.206, 10.894], [5.149, 3.364, 6.204], [10.038, 2.383, 5.811], [9.385, 9.998, 7.654], [8.171, 4.303, 7.632], [5.798, 0.552, 6.649], [3.673, 2.081, 9.514], [9.48, 3.697, 8.38], [8.848, 3.365, 5.271], [9.266, 1.761, 12.034], [4.233, 8.568, 6.94], [8.057, 8.636, 10.578], [9.049, 3.082, 9.777], [7.244, 10.468, 6.27], [8.555, 5.945, 5.5], [9.135, 7.288, 6.22], [2.416, 3.861, 12.687], [5.155, 2.304, 9.003], [8.223, 7.359, 7.578], [0.26, 7.228, 6.397], [1.817, 6.752, 6.433], [8.934, 8.699, 5.418], [9.683, 0.244, 11.603], [1.095, 1.377, 23.293], [4.898, 5.005, 19.459], [3.69, 3.128, 22.208], [0.109, 8.254, 19.475], [8.938, 6.627, 22.185], [4.334, 3.11, 20.067], [2.574, 4.876, 21.913], [9.031, 8.162, 18.14], [7.818, 4.878, 21.9], [2.812, 6.688, 17.961], [5.061, 3.132, 23.682], [7.503, 10.122, 23.718], [6.355, 1.376, 23.304], [1.27, 0.629, 16.681], [3.691, 6.629, 22.205], [8.188, 3.14, 18.17], [8.936, 10.127, 22.184], [2.247, 3.125, 23.729], [5.038, 6.245, 17.619], [1.34, 8.272, 17.842], [6.399, 8.716, 17.746], [6.355, 4.877, 23.302], [10.305, 3.127, 23.66], [1.1, 4.875, 23.295], [6.571, 1.812, 18.193], [8.753, 10.013, 15.815], [0.541, 3.046, 15.581], [5.1, 1.384, 21.723], [5.1, 8.378, 21.721], [7.504, 6.628, 23.716], [2.246, 6.628, 23.722], [3.918, 8.551, 17.974], [7.82, 8.377, 21.897], [10.347, 1.381, 21.703], [0.517, 8.758, 14.972], [9.166, 3.105, 20.098], [10.348, 8.381, 21.705], [9.402, 1.498, 18.08], [1.194, 10.21, 19.476], [6.357, 8.375, 23.3], [7.871, 6.341, 18.61], [7.503, 3.128, 23.718], [1.099, 8.378, 23.293], [3.872, 6.755, 20.013], [3.688, 10.13, 22.204], [5.059, 10.13, 23.676], [6.454, 6.837, 19.871], [2.245, 10.128, 23.726], [5.112, 9.058, 16.189], [2.646, 6.502, 15.985], [5.007, 1.285, 19.511], [9.223, 10.065, 20.011], [10.306, 6.628, 23.659], [5.059, 6.629, 23.681], [1.149, 3.035, 19.205], [5.232, 8.433, 19.594], [10.1, 5.842, 15.273], [2.275, 7.897, 14.634], [3.764, 1.137, 17.921], [0.175, 4.754, 19.665], [8.936, 3.128, 22.185], [0.091, 1.402, 19.644], [2.572, 1.38, 21.91], [10.348, 4.876, 21.707], [6.786, 4.502, 18.794], [2.574, 8.381, 21.912], [5.098, 4.882, 21.722], [3.921, 10.096, 20.092], [10.303, 10.133, 23.658], [7.819, 1.377, 21.907], [1.228, 6.426, 19.41], [2.435, 10.048, 17.848], [8.127, 3.261, 16.161], [9.088, 7.719, 15.738], [2.316, 2.914, 17.056], [9.372, 4.876, 18.156], [5.479, 7.364, 15.233], [3.159, 9.397, 15.736], [7.931, 10.154, 18.272], [7.451, 6.333, 16.6], [5.613, 0.192, 15.327], [9.286, 6.583, 20.109], [3.226, 9.015, 13.093], [10.433, 0.259, 14.99], [3.762, 0.584, 13.972], [5.958, 2.36, 15.83], [9.556, 4.028, 14.777], [6.44, 10.18, 19.796], [4.015, 4.399, 13.903], [0.108, 10.21, 12.794], [3.188, 4.738, 18.314], [5.52, 3.198, 13.008]]}, "structure_after_r2SCAN": {"cell_angstrom": [10.5, 10.5, 29.0], "elements": "O O O O O Si Si O O O O O O O Si O O Si O O O Si Si Si Si O O Si O O O Si O Si O O O O O O O Si O O O Si O Si O O Si Si O O Si O Si O O Si Si O O O Si O Si O O Si O Si Hf Hf Hf Hf Hf O O O O Hf O O Hf O Hf Hf Hf O O O O Hf O Hf O O O O O O O O O O O O O O O Hf Hf O Hf O Hf O O O Hf O Hf O O O O Hf O Hf O Hf Hf Hf O O O O O O O O O Hf O Ca Ca O O O Po O O O O Po Ca Ca Po O Po O O O", "tags": "11101111001111100001111010001011000001101101100001000001001011000110000121212121212221212211122211122221221121121221221211112211111121221221221111111111111111111111", "positions_angstrom": [[3.461, 1.338, 12.3], [2.378, 7.778, 10.486], [2.117, 4.678, 10.099], [6.349, 4.383, 5.752], [7.022, 8.915, 9.349], [3.341, 7.585, 11.783], [1.57, 3.758, 11.334], [4.871, 7.546, 11.237], [3.03, 7.819, 6.105], [0.044, 4.913, 8.483], [10.282, 0.202, 10.075], [7.96, 4.009, 11.842], [8.326, 9.862, 11.554], [5.743, 5.127, 11.435], [2.888, 1.312, 10.841], [4.617, 9.996, 6.273], [5.6, 1.878, 5.759], [1.66, 4.864, 8.539], [2.139, 3.711, 7.507], [2.977, 6.309, 12.69], [7.468, 7.333, 11.389], [6.446, 3.664, 11.397], [2.477, 8.984, 9.41], [7.954, 4.515, 6.017], [6.096, 6.599, 10.84], [3.749, 8.804, 8.454], [10.024, 2.492, 7.438], [2.183, 3.877, 5.886], [6.351, 2.928, 9.974], [4.959, 3.397, 7.832], [6.414, 4.054, 14.668], [9.247, 3.231, 11.329], [3.728, 3.622, 5.456], [8.817, 10.15, 6.153], [9.662, 0.844, 5.421], [1.021, 2.878, 5.291], [1.15, 9.013, 8.452], [4.666, 2.017, 14.851], [6.326, 6.437, 9.244], [2.187, 6.271, 7.944], [10.518, 4.141, 11.704], [6.926, 5.43, 15.394], [5.723, 0.973, 8.232], [9.492, 8.322, 9.812], [2.592, 10.366, 10.209], [6.803, 7.678, 8.304], [1.872, 5.429, 5.478], [10.202, 9.527, 8.935], [5.679, 7.827, 7.135], [1.526, 2.246, 10.76], [5.149, 3.364, 6.204], [10.038, 2.383, 5.811], [9.385, 9.998, 7.654], [8.171, 4.303, 7.632], [5.798, 0.552, 6.649], [3.884, 2.067, 9.792], [9.48, 3.697, 8.38], [8.848, 3.365, 5.271], [9.239, 1.771, 12.033], [4.233, 8.568, 6.94], [8.078, 8.602, 10.577], [9.155, 3.009, 9.763], [7.244, 10.468, 6.27], [8.555, 5.945, 5.5], [9.135, 7.288, 6.22], [2.178, 3.805, 12.844], [5.23, 2.315, 8.988], [8.223, 7.359, 7.578], [0.26, 7.228, 6.397], [1.817, 6.752, 6.433], [8.934, 8.699, 5.418], [9.716, 0.256, 11.598], [2.251, 0.5, 22.462], [6.139, 4.16, 18.67], [4.846, 2.25, 21.377], [1.165, 7.395, 18.664], [10.094, 5.75, 21.353], [5.524, 2.23, 19.195], [3.729, 3.998, 21.081], [10.097, 7.3, 17.256], [8.974, 4.0, 21.069], [3.958, 5.863, 17.287], [6.216, 2.254, 22.85], [8.658, 9.244, 22.887], [7.51, 0.498, 22.473], [2.376, 0.108, 16.859], [4.846, 5.751, 21.374], [9.327, 2.325, 17.247], [10.092, 9.249, 21.352], [3.403, 2.247, 22.898], [6.23, 5.504, 16.863], [2.458, 7.477, 17.063], [7.452, 8.044, 16.85], [7.511, 3.999, 22.47], [11.461, 2.249, 22.828], [2.255, 3.997, 22.463], [7.8, 0.896, 17.481], [9.257, 9.73, 15.162], [2.12, 3.217, 15.601], [6.256, 0.506, 20.891], [6.256, 7.5, 20.89], [8.66, 5.75, 22.884], [3.401, 5.75, 22.89], [5.045, 7.647, 17.289], [8.975, 7.499, 21.066], [11.503, 0.503, 20.872], [1.109, 8.609, 14.797], [10.292, 2.252, 19.187], [11.504, 7.504, 20.874], [10.481, 0.624, 17.171], [2.334, 9.156, 19.042], [7.512, 7.497, 22.468], [9.065, 5.51, 17.689], [8.659, 2.251, 22.886], [2.255, 7.501, 22.461], [5.076, 5.895, 19.232], [4.844, 9.253, 21.373], [6.215, 9.253, 22.845], [7.676, 5.961, 19.028], [3.4, 9.25, 22.894], [6.01, 8.421, 15.41], [3.755, 5.707, 15.298], [6.237, 0.396, 18.753], [10.369, 9.262, 19.169], [11.462, 5.751, 22.828], [6.215, 5.751, 22.85], [2.352, 2.194, 18.731], [6.438, 7.514, 18.8], [11.512, 5.971, 14.782], [2.676, 7.287, 14.484], [5.151, 0.121, 17.095], [1.287, 3.882, 18.85], [10.092, 2.25, 21.354], [1.296, 0.467, 18.705], [3.728, 0.502, 21.078], [11.503, 3.998, 20.876], [7.93, 3.667, 17.843], [3.73, 7.503, 21.08], [6.254, 4.004, 20.89], [5.012, 9.236, 19.256], [11.459, 9.255, 22.827], [8.974, 0.499, 21.075], [2.35, 5.55, 18.603], [3.657, 9.194, 17.513], [9.471, 2.321, 15.246], [9.588, 7.371, 14.801], [3.694, 2.004, 16.895], [10.511, 4.076, 17.252], [6.61, 6.768, 14.488], [4.027, 8.729, 15.327], [8.975, 9.423, 17.526], [8.562, 5.44, 15.646], [6.439, -0.496, 14.426], [10.398, 5.702, 19.264], [3.195, 8.733, 12.887], [11.071, -0.012, 14.824], [4.262, -0.015, 13.75], [7.246, 1.659, 14.558], [11.187, 3.953, 14.516], [7.567, 9.275, 19.118], [4.453, 3.692, 13.855], [0.246, 10.288, 12.727], [4.438, 3.949, 17.595], [5.825, 2.721, 12.541]]}, "run_times": ["melt and quench of 2 cells with the learned potential PET-MAD, 64 runs (164 atoms): 1,978 to 8,835 s each on 4 vCPUs (AMD EPYC, Intel Xeon).", "r²SCAN relaxation, 127 runs (164 atoms): 495 to 2,556 s each on 16 vCPUs (AMD EPYC, Intel Xeon).", "HSE06 single point, 4 runs (164 atoms): 1,406 to 2,789 s each on 16 vCPUs (Intel Xeon)."]}